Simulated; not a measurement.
{"formula": "PtS2", "space_group": "R-3m", "property": "point defect", "of": {"defect": "Cl on S's site"}, "method": {"name": "DD-RSH-CAM supercell at one k-point, with the atoms held where r²SCAN+rVV10 left them after a search in PBEsol, and corrected for its size", "program": "VASP 6.6.1, with our DFT code for the band gap and the permittivities, and pydefect 0.10.1 for the correction", "known_error": "Seventeen donors' levels were 0.19 eV from measured ones on average, but the six deeper than 0.1 eV were 0.4 off and the worst 1.7."}, "notes": ["Charges from +1 to −3 were calculated, in a supercell of 48 atoms whose images lie 9.8 Å apart. There, at one mean-value k-point, away from Γ, VASP relaxed 20 defect structures with PBEsol, and then, with r²SCAN+rVV10, the best at each charge that the defect held. A relaxation stops, often at its first step in the second functional, once it is predicted to gain under 4 meV more in the first or 8 meV in the second, and that gain is counted. One that runs out of steps may have up to 50 meV left. The size correction (after Kumagai and Oba) uses a static permittivity of 6.2 to 15.1 by axis.", "Only the nearest neighbours are listed, so longer bonds may be left out.", "The remaining notes are on the crystal's structure and ground state.", "The gap in r²SCAN+rVV10 is typically 20 to 30% too narrow, by our tests."], "caution": "Some of these results are doubtful; see the notes after them.", "structure": {"cell": {"a": 3.529, "c": 16.569}, "sites": [["Pt", "3a", 0, 0, 0], ["S", "6c", 0, 0, 0.2583]], "relaxed_in": "r²SCAN+rVV10", "starting_structure": "a calculated one from the Open Quantum Materials Database"}, "values": {"host_band_gap_eV": 1.72, "stable_charges": [1, 0, -1], "transition_levels": [{"charges": "+1/0", "above_valence_band_eV": 1.02, "below_conduction_band_eV": 0.7}, {"charges": "0/-1", "above_valence_band_eV": 1.62, "below_conduction_band_eV": 0.1}]}, "ground_state": {"method": "r²SCAN+rVV10", "program": "our DFT code", "energy_above_hull_meV_per_atom": 9, "magnetic_order": "none"}, "notes_on_the_results": {"notes": ["VASP then ran DD-RSH-CAM on five of the defect's structures and on the perfect cell, with the atoms held. Those are the states that were stable in r²SCAN or might become so, and the hybrid hasn't tested any other charge. The valence-band top is the perfect cell's highest level, moved by r²SCAN's step from its k-point to the true top, and the gap of 1.7 eV is DD-RSH-CAM's by our DFT code. These values leave out spin–orbit coupling, which widens the ground state's gap by 0.02 eV. DD-RSH-CAM's share of exact exchange falls from 100% at short range to 9% at long range, which is the inverse of the crystal's electronic permittivity, and is half way between at 0.4 Å. Where a band edge is made of d levels whose shell isn't full, DD-RSH-CAM's gap can be far too wide: by 1 to 3 eV in the monoxides from MnO to NiO (Liu et al., 2020, J. Phys.: Condens. Matter 32, 015502). In our tests it is 0.7 eV too wide in TiO₂, whose shell is empty, and in LiCoO₂, whose cobalt has no moment, it is 6.5 eV where HSE06 gives 4.2.", "As the Fermi level rises through the gap, the defect's charge goes from +1 to 0, then −1. (+1/0) lies 1.02 eV above the valence-band top and 0.70 eV below the conduction-band bottom. (0/−1) lies 1.62 eV above the valence-band top and 0.10 eV below the conduction-band bottom.", "Counting from the valence-band top, the study from r²SCAN+rVV10's energies, in HSE06's gap of 1.8 eV, has (+1/0) at 1.12 eV; (0/−1) unsettled at 1.64 eV. That puts (+1/0) 0.64 eV below HSE06's conduction-band bottom. That study's energy at a charge of 0 isn't plain r²SCAN's, whose self-interaction tends to spread a carrier. The trapped electron's energy is taken from its orbital, as calculated in the same structure without that carrier.", "At a charge of +1, it has 3 Pt at 2.49 Å, where S had 3 Pt at 2.39 Å. At a charge of 0, with one unpaired electron and 78% of the atoms' spin on one Pt and one S, it has 3 Pt at 2.42 to 2.88 Å, where S had 3 Pt at 2.39 Å, and lies 0.4 Å off the site. At a charge of −1, it has 2 Pt at 2.44 Å, where S had 3 Pt at 2.39 Å (of which 1 Pt is now 3.07 Å away), and lies 0.6 Å off the site.", "With self-interaction taken out, the study in r²SCAN traps an electron 0.64 eV from the conduction-band bottom, at a charge of 0. Methods can differ by half an eV or more on such a carrier, even on one structure.", "In r²SCAN another spin lay about as low at a charge of −1. The hybrid wasn't run with that spin, so such a charge may be more stable than it seems here.", "The level (0/−1) lies so near the conduction-band bottom that the charge −1 may not be stable.", "The remaining notes are on the crystal's structure and ground state.", "The crystal lies 9 meV per atom above another structure of this formula, a measured one (COD 1541044) in space group P-3m1."]}, "run_times": {"this_property": ["Our DFT code, r²SCAN DFPT permittivity and Born charges with their ground state (3 atoms, 392 k-points, further k-points of its own for the field's response): 21 s on 4 vCPUs (AMD EPYC).", "Our DFT code, RPA@r²SCAN dielectric matrix at one q-point with its ground state (3 atoms, 16 k-points, 535 empty bands, 150 eV screening cutoff): 6 s on 4 vCPUs (Intel Xeon).", "Our DFT code, DD-RSH-CAM single point (3 atoms, 256 k-points): 19 s on 16 vCPUs (Intel Xeon).", "Our DFT code, DD-RSH-CAM's screened stand-in single point with band energies, 2 runs (3 atoms, 256 k-points): 17 s (bands at 1 k-point) and 26 s (bands at 4 k-points) on 16 vCPUs (AMD EPYC).", "Our DFT code, r²SCAN single point, 2 runs (3 atoms): 4 s (196 k-points) and 9 s (784 k-points) on 4 vCPUs.", "Our DFT code, r²SCAN single point with band energies, 2 runs (3 atoms, 196 k-points): 4 s (bands at 31 k-points) and 5 s (bands at 100 k-points) on 4 vCPUs (Intel Xeon).", "Our DFT code, HSE06 single point with band energies, 2 runs (3 atoms, 256 k-points): 11 s (bands at 1 k-point) and 16 s (bands at 4 k-points) on 16 vCPUs.", "Our DFT code, r²SCAN single point with band energies (3 atoms, 320 k-points, bands at 4 k-points): 4 s on 4 vCPUs (AMD EPYC).", "Our DFT code, r²SCAN DFPT Γ-point phonons, permittivity and Born charges with their ground state (3 atoms, 392 k-points, further k-points of its own for the field's response): 26 s on 4 vCPUs (Intel Xeon).", "pydefect, finite-size charge corrections, 33 runs: 2 to 4 s each on 4 vCPUs, summing to 76 s.", "Its runs, timed or not, include those on the perfect crystal, and the semilocal search for the defect's structures."]}}